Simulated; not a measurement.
{"title": "First ligand exchange, on hydroxylated wurtzite ZnO(0001), with 5.6 bridging OH per nm²: SnMe₄ binds at O–H and loses Me as CH₄", "sort": "first ligand exchange", "process": "Steps of this sort occur in a precursor's half-cycle of atomic layer deposition. These molecules and this surface are one of many combinations that were calculated for comparison, and need not be a working process.", "equation": "O–H* + SnMe₄ → O–SnMe₃* + CH₄", "notation": "A star marks what is bound to the surface. Me is methyl.", "surface": "hydroxylated wurtzite ZnO(0001), with 5.6 bridging OH per nm²", "molecules": ["SnMe₄, tetramethyltin", "CH₄, methane"], "series": [{"series": "on several surfaces: SnMe₄ binds at X–H and loses Me as CH₄", "what_changes": "the surface", "here": "hydroxylated wurtzite ZnO(0001), with 5.6 bridging OH per nm²"}, {"series": "on hydroxylated wurtzite ZnO(0001), with 5.6 bridging OH per nm²: SnL₄ binds at O–H and loses L as HL", "what_changes": "the ligand L", "here": "Me"}], "method": {"slab": "The slab was cut from the bulk crystal, with 4 bilayers, of which the lowest 2 are held. It has one OH for every two top Zn, at places that were sought with the learned potential PET-MAD and ranked in r²SCAN+rVV10. Its back has H on half of the O, which fills its bands. The cell has r²SCAN+rVV10's own lattice constants. The slab is undoped, so the field of the crystal's spontaneous polarisation isn't screened by carriers. For this record DFT relaxed all but the 54 held atoms of the slab's 114 (Zn₄₈H₁₂O₅₄), in a periodic cell of 11.17 by 11.17 Å at 120° (1.08 nm²) that is 30 Å high.", "dft": "Plane-wave PAW DFT in our DFT code, with a cutoff of 540 eV (around which the plane waves fade out), the Γ point alone, Gaussian smearing of 0.01 eV and a dipole correction. Each gas is one molecule in a box, at the same cutoff. Structures were converged on r²SCAN+rVV10's own forces, to 0.03 eV/Å unless a doubt says otherwise, by our optimiser, in which a learned potential only chooses the next point. Each energy is then a single point with a search for lower electronic states, magnetic ones included. The values in HSE06-D3(BJ), rev-vdW-DF2, RPBE and ωB97M-V are such single points on r²SCAN+rVV10's structures, and not those methods' own minima or saddles. RPBE has no dispersion term, so can put a state that dispersion binds, as it does a large adsorbed molecule, far too high.", "search": "Paths were searched with the potential PET-MAD (PET-MAD-S 1.6, learned from r²SCAN without spin), with D3(BJ) added. From 16 choices of reacting atoms it relaxed 253 poses with the bonds half made, tried to climb from 38 of them to saddles, and drove the bonds from 20 other starts, and found 44 paths, repeats included. The choices were of these sorts: at an OH bonded to three Zn, with that group's own hydrogen; at an OH bonded to three Zn, with the proton of a neighbour, an OH bonded to three Zn; at an O atom bonded to four Zn, with the proton of a neighbour, an OH bonded to three Zn; at an OH bonded to three Zn, with that group's own hydrogen, from a start that also touches an O atom bonded to four Zn; at an OH bonded to three Zn, with that group's own hydrogen, from a start that also touches an OH bonded to three Zn. A second learned potential made 173 further searches for saddles and relaxed 200 poses of the adsorbed gas. 8 of the lowest paths were then tried in DFT. The record gives one that runs downhill from the gas if there is one, and otherwise the lowest, preferring those without side reactions. Each saddle has a negative curvature in DFT, and was followed down on both sides. A lower path, or another reaction altogether, may exist. Any barrier between the gas and the path's start wasn't searched for in DFT.", "zero_point_terms": "They are harmonic, from the vibrations of 13 atoms at and around the reacting bonds, with all the others held. Each is for r²SCAN+rVV10's own states, and needn't suit a method whose value is between others. None is given for a value whose free molecule isn't wholly among those atoms.", "warnings": "The optimiser's points go through the program's interface for dynamics, which can warn of a trajectory's energy whenever the search jumps to an unrelated structure. A real change of electronic state at a given structure shows against its single point, and is then listed as a doubt."}, "known_errors": ["This sort of step missed our check against measurements. Against 4 measured apparent activation energies, of silanes with silica's OH and of water with Al–CH₃, with zero-point terms added, r²SCAN+rVV10 was off by 0.27 eV on average (31% of their mean size), and too low in 2. On the same structures the error was 0.26 eV (30%) in HSE06-D3(BJ), 0.28 eV (33%) in rev-vdW-DF2, 0.48 eV (56%) in RPBE. Of 5 differences over 0.3 eV between those cases, r²SCAN+rVV10 had the right sign in 3, and was off by 0.45 eV (55%) on average. One reference was measured in supercritical CO₂, and one is our slope through two measured rates. No barrier of a metal precursor, or on a nitride, was checked. As a rough test of energies, one molecule's ligand exchanges in r²SCAN+rVV10 released this share of a whole cycle's measured heat, which includes the film's condensation: 72% for Al₂O₃.", "In 97 random steps of this kind, searched with one potential, a second search with twice the tries found a path more than 0.1 eV lower, or one with no barrier, in 16, where barriers averaged 0.9 eV. Three slower ones hadn't ended, and neither search can find a mechanism that wasn't among its routes.", "On our structures, mostly of non-metals, VASP's single points repeated 133 of r²SCAN+rVV10's barriers to 0.008 eV on average (1% of their mean size), and 159 reaction energies to 0.012 eV (1%). A finer k-mesh moved such values by under 0.01 eV on average (under 1%), and by 0.17 eV at most.", "Energies are electronic ones, extrapolated to no smearing, with no zero-point, thermal or entropy terms and no spin–orbit coupling. They hold for this slab and coverage, and the slab's size wasn't varied for this case."], "reacting_bonds": {"site_and_mechanism": "at an OH bonded to three Zn, with that group's own hydrogen", "bonds_to_form": ["H112–C116", "Sn115–O106"], "bonds_to_break": ["O106–H112", "Sn115–C116"]}, "outcome": "Three saddles were found on the path.", "values": [{"quantity": "barrier", "definition": "The energy of saddle 1 less that of the adsorbed complex. It's the path's largest rise from a minimum to a later saddle. The path itself starts 0.04 eV above the latter, and no barrier between those two was calculated. In HSE06-D3(BJ) and RPBE, another of the path's saddles or minima gives a larger value, which is the one given.", "eV": {"r²SCAN+rVV10": 0.61, "HSE06-D3(BJ)": 0.73, "rev-vdW-DF2": 0.72, "RPBE": 1.12, "ωB97M-V": 0.76}, "agreement": "The slab's 4 methods with dispersion span 0.15 eV, or 25% of r²SCAN+rVV10's value.", "zero_point_term_to_add_eV": {"r²SCAN+rVV10": -0.02}}, {"quantity": "saddle's energy from the gas", "definition": "The energy of saddle 1 less that of the reactants apart. It's negative where the saddle lies below the gas's level.", "eV": {"r²SCAN+rVV10": -0.04, "HSE06-D3(BJ)": 0.01, "rev-vdW-DF2": 0.35, "RPBE": 1.72, "ωB97M-V": 0.13}, "agreement": "The slab's 4 methods with dispersion disagree on the sign, and span 0.39 eV. RPBE, without dispersion, has the opposite sign to r²SCAN+rVV10."}, {"quantity": "reverse barrier", "definition": "The energy of saddle 1 less that of the path's end. It's the largest such rise on the way back from the path's end. In RPBE, another of the path's saddles or minima gives a larger value, which is the one given.", "eV": {"r²SCAN+rVV10": 1.23, "HSE06-D3(BJ)": 1.21, "rev-vdW-DF2": 1.29, "RPBE": 1.51, "ωB97M-V": 1.31}, "agreement": "The slab's 4 methods with dispersion span 0.10 eV, or 8% of r²SCAN+rVV10's value.", "zero_point_term_to_add_eV": {"r²SCAN+rVV10": -0.03}}, {"quantity": "largest rise", "definition": "Each method's own largest rise from one state to a later one, between the reactants and the products, among the states that it calculated. In r²SCAN+rVV10 it's from the adsorbed complex to saddle 1.", "eV": {"r²SCAN+rVV10": 0.61, "HSE06-D3(BJ)": 0.73, "rev-vdW-DF2": 0.72, "RPBE": 1.72, "ωB97M-V": 0.76}, "agreement": "The slab's 4 methods with dispersion span 0.15 eV, or 25% of r²SCAN+rVV10's value.", "zero_point_term_to_add_eV": {"r²SCAN+rVV10": -0.02}}, {"quantity": "adsorption energy", "definition": "The energy of the adsorbed complex less that of the reactants apart. It's negative where the gas binds, before it reacts. Only places near the reacting sites were searched.", "eV": {"r²SCAN+rVV10": -0.65, "HSE06-D3(BJ)": -0.69, "rev-vdW-DF2": -0.38, "RPBE": 0.75, "ωB97M-V": -0.64}, "agreement": "The slab's 4 methods with dispersion agree on the sign, and span 0.31 eV, or 48% of r²SCAN+rVV10's value. RPBE, without dispersion, has the opposite sign to r²SCAN+rVV10."}, {"quantity": "reaction energy", "definition": "The energy of the products apart less that of the reactants apart. It's negative where the step releases energy. The surface after was relaxed from this path's end, and may not be in its lowest form.", "eV": {"r²SCAN+rVV10": -0.98, "HSE06-D3(BJ)": -0.95, "rev-vdW-DF2": -0.78, "RPBE": -0.03, "ωB97M-V": -0.89}, "agreement": "The slab's 4 methods with dispersion agree on the sign, and span 0.20 eV, or 20% of r²SCAN+rVV10's value."}, {"quantity": "reaction energy to the lowest product found", "definition": "The same equation's energy, to the lowest product of a separate search over sites and conformers, which a learned potential proposed and DFT relaxed. No path to that product was calculated. This case's series take this value. Its route or site, before it relaxed: at an OH bonded to three Zn, with the proton of a neighbour, an OH bonded to three Zn. In it O103 is bonded to H112, Zn97 and Zn95; O106 is bonded to Sn115, Zn102, Zn92 and Zn94; H112 is bonded to O103; Sn115 is bonded to O106, C124, C128 and C120.", "eV": {"r²SCAN+rVV10": -1.08, "HSE06-D3(BJ)": -1.05, "rev-vdW-DF2": -0.91, "RPBE": -0.25, "ωB97M-V": -0.99}, "agreement": "The slab's 4 methods with dispersion agree on the sign, and span 0.17 eV, or 16% of r²SCAN+rVV10's value. RPBE, without dispersion, has the same sign as r²SCAN+rVV10."}, {"quantity": "reaction energy before anything leaves", "definition": "The energy of the path's end less that of the reactants apart.", "eV": {"r²SCAN+rVV10": -1.26, "HSE06-D3(BJ)": -1.21, "rev-vdW-DF2": -0.95, "RPBE": 0.3, "ωB97M-V": -1.19}, "agreement": "The slab's 4 methods with dispersion agree on the sign, and span 0.31 eV, or 25% of r²SCAN+rVV10's value. RPBE, without dispersion, has the opposite sign to r²SCAN+rVV10."}, {"quantity": "desorption energy of what leaves", "definition": "The energy of the products apart less that of the path's end. It includes the surface's relaxation afterwards, and no barrier to it was searched for.", "eV": {"r²SCAN+rVV10": 0.28, "HSE06-D3(BJ)": 0.26, "rev-vdW-DF2": 0.16, "RPBE": -0.33, "ωB97M-V": 0.29}, "agreement": "The slab's 4 methods with dispersion agree on the sign, and span 0.13 eV, or 46% of r²SCAN+rVV10's value. RPBE, without dispersion, has the opposite sign to r²SCAN+rVV10.", "zero_point_term_to_add_eV": {"r²SCAN+rVV10": -0.04}}], "rate_constants": {"about": "log₁₀ of rates in s⁻¹ over one saddle at one site, by harmonic transition-state theory. Each takes its method's energies, and r²SCAN+rVV10's quantum vibrations of the atoms that the zero-point terms cover, with those under 50 cm⁻¹ raised to that. The spread is that of the methods with dispersion. It isn't the whole error, since tunnelling, other paths, anharmonic motion and the other atoms' entropy are left out. None is given where a barrier is too low for the theory, or from a molecule that the method binds by under 3kT. They haven't been checked against measurements, and aren't rates of growth or etching.", "tables": [{"of": "From the adsorbed complex over saddle 1. The molecule can desorb instead, so this doesn't rank gases by how readily they react. In HSE06-D3(BJ) and RPBE another saddle or minimum gives a larger rise, so there the step is probably slower.", "rates": [{"celsius": 100, "log10_per_second": {"r²SCAN+rVV10": 4.2, "HSE06-D3(BJ)": 3.1, "rev-vdW-DF2": 2.7, "RPBE": null, "ωB97M-V": 2.2}, "spread_in_decades": 2.0}, {"celsius": 200, "log10_per_second": {"r²SCAN+rVV10": 5.9, "HSE06-D3(BJ)": 5.0, "rev-vdW-DF2": 4.7, "RPBE": null, "ωB97M-V": 4.3}, "spread_in_decades": 1.6}, {"celsius": 300, "log10_per_second": {"r²SCAN+rVV10": 7.0, "HSE06-D3(BJ)": 6.3, "rev-vdW-DF2": 6.0, "RPBE": null, "ωB97M-V": 5.7}, "spread_in_decades": 1.3}, {"celsius": 400, "log10_per_second": {"r²SCAN+rVV10": 7.7, "HSE06-D3(BJ)": 7.1, "rev-vdW-DF2": 6.9, "RPBE": null, "ωB97M-V": 6.6}, "spread_in_decades": 1.1}]}, {"of": "Backwards from the path's end over saddle 1. The molecule can desorb instead, so this doesn't rank gases by how readily they react. In RPBE another saddle or minimum gives a larger rise, so there the step is probably slower.", "rates": [{"celsius": 100, "log10_per_second": {"r²SCAN+rVV10": -5.0, "HSE06-D3(BJ)": -4.8, "rev-vdW-DF2": -5.9, "RPBE": null, "ωB97M-V": -6.2}, "spread_in_decades": 1.4}, {"celsius": 200, "log10_per_second": {"r²SCAN+rVV10": -1.7, "HSE06-D3(BJ)": -1.5, "rev-vdW-DF2": -2.4, "RPBE": null, "ωB97M-V": -2.5}, "spread_in_decades": 1.0}, {"celsius": 300, "log10_per_second": {"r²SCAN+rVV10": 0.5, "HSE06-D3(BJ)": 0.7, "rev-vdW-DF2": null, "RPBE": null, "ωB97M-V": -0.2}}, {"celsius": 400, "log10_per_second": {"r²SCAN+rVV10": 2.1, "HSE06-D3(BJ)": 2.2, "rev-vdW-DF2": null, "RPBE": null, "ωB97M-V": 1.5}}]}]}, "notes": ["Where two minima follow each other on the path, the saddle between them wasn't located. They can differ in conformation or in bonding."], "states": {"about": "All of these are r²SCAN+rVV10's, unless a key names another method. An atom's number is its place in the cell, and a bonded neighbour is any atom within about 1.3 times the sum of the covalent radii, which at a saddle can be a mere contact. Energies count from the surface before the step, with any arriving gas far away. An imaginary wavenumber is from DFT's curvature along a direction that the optimiser's model gave, so its size is a lower limit. Stiff vibrations are the harmonic ones above 1300 cm⁻¹, of the atoms around the reacting bonds alone. A slab's gap and edges are those of the whole thin slab at its k-points, surface states and underside included, so they aren't the material's own. Where a molecule has no bound empty level, its LUMO is a state of its box. The dipole is the whole cell's, and is positive where its positive end is on top.", "in_order": [{"state": "the surface before the step", "is": "a minimum", "lengths_Å": {"O106–H112": 0.96}, "stiff_vibrations_per_cm": [3830], "bonded_neighbours_Å": {"O106": "H112 0.96, Zn102 2.09, Zn92 2.20, Zn94 2.21", "H112": "O106 0.96"}, "bader_charges_e": {"O106": -1.25, "H112": 0.54}, "gap_eV": {"r²SCAN+rVV10": 1.57, "HSE06-D3(BJ)": 2.86}, "band_edges_from_the_vacuum_eV": {"r²SCAN+rVV10": {"highest_filled": -4.23, "lowest_empty": -2.67}, "HSE06-D3(BJ)": {"highest_filled": -4.99, "lowest_empty": -2.13}}, "dipole_e_Å": 0.35}, {"state": "the arriving gas", "is": "a molecule of SnC₄H₁₂", "lengths_Å": {"Sn115–C116": 2.15}, "stiff_vibrations_per_cm": [1457, 1458, 3041, 3125, 3127], "bonded_neighbours_Å": {"Sn115": "C128 2.15, C124 2.15, C120 2.15, C116 2.15", "C116": "H117 1.09, H118 1.09, H119 1.09, Sn115 2.15"}, "bader_charges_e": {"Sn115": 1.61, "C116": -0.39}, "homo_lumo_gap_eV": {"r²SCAN+rVV10": 6.36, "HSE06-D3(BJ)": 6.59}}, {"state": "the adsorbed complex", "is": "a minimum off the path, the lowest that was found with the gas whole, which may lie at another site", "energy_eV": -0.65, "lengths_Å": {"Sn115–C116": 2.16, "H122–Zn91": 2.75, "H125–Zn94": 2.75}, "stiff_vibrations_per_cm": [1436, 1453, 3016, 3100, 3106, 3828], "bonded_neighbours_Å": {"Zn91": "O87 1.97, O79 1.98, O82 2.02, O108 2.10", "Zn94": "O90 1.93, O80 1.96, O82 2.01, O106 2.11", "Sn115": "C128 2.16, C120 2.16, C124 2.16, C116 2.16", "C116": "H117 1.09, H119 1.09, H118 1.09, Sn115 2.16", "H122": "C120 1.09", "H125": "C124 1.09"}, "bader_charges_e": {"Zn91": 1.3, "Zn94": 1.29, "Sn115": 1.6, "C116": -0.4, "H122": 0.03, "H125": 0.01, "sum over the atoms from the gas": -0.04}, "gap_eV": {"r²SCAN+rVV10": 1.59, "HSE06-D3(BJ)": 2.9}, "dipole_e_Å": 0.22, "other_bonds_since_the_reactants": "Zn93–O105 and Zn102–O105 formed, and Zn91–O105, Zn94–O105 and Zn96–O108 parted"}, {"state": "the path's start", "is": "a minimum", "energy_eV": -0.61, "lengths_Å": {"H112–C116": 4.82, "Sn115–O106": 5.05, "O106–H112": 0.96, "Sn115–C116": 2.17}, "other_bonds_since_the_reactants": "Zn98–O106 and Zn100–O106 formed, and Zn91–O105, Zn92–O106, Zn96–O108 and Zn102–O106 parted"}, {"state": "saddle 1", "is": "a saddle", "energy_eV": -0.04, "lengths_Å": {"H112–C116": 5.22, "Sn115–O106": 3.88, "O106–H112": 0.96, "Sn115–C116": 2.42}, "angles_deg": {"O106–H112–C116": 98, "Sn115–C116–H112": 32, "H112–O106–Sn115": 54, "C116–Sn115–O106": 117}, "imaginary_wavenumber_per_cm": 87, "stiff_vibrations_per_cm": [1413, 1476, 2876, 3027, 3105, 3837], "bonded_neighbours_Å": {"O106": "H112 0.96, Zn94 2.05, Zn98 2.16, Zn100 2.16", "H112": "O106 0.96", "Sn115": "O105 2.15, C124 2.15, C120 2.20, C128 2.21, C116 2.42", "C116": "H118 1.09, H117 1.10, H119 1.11, Zn102 2.28, Sn115 2.42"}, "bader_charges_e": {"O106": -1.25, "H112": 0.56, "Sn115": 1.83, "C116": -0.47}, "gap_eV": {"r²SCAN+rVV10": 1.62, "HSE06-D3(BJ)": 2.58}, "dipole_e_Å": -0.17, "other_bonds_since_the_reactants": "Zn98–O106, Zn100–O106, Zn102–C116 and O105–Sn115 formed, and Zn91–O105, Zn92–O106, Zn94–O105, Zn96–O108 and Zn102–O106 parted"}, {"state": "intermediate 1", "is": "a minimum", "energy_eV": -0.93, "lengths_Å": {"H112–C116": 5.0, "Sn115–O106": 5.23, "O106–H112": 0.96, "Sn115–C116": 3.93}, "stiff_vibrations_per_cm": [1447, 1449, 2970, 3047, 3096, 3829], "bonded_neighbours_Å": {"O106": "H112 0.96, Zn94 2.05, Zn98 2.21, Zn100 2.25", "H112": "O106 0.96", "Sn115": "O105 2.00, C124 2.14, C120 2.14, C128 2.15", "C116": "H118 1.09, H117 1.09, H119 1.10, Zn102 2.00"}, "bader_charges_e": {"O106": -1.25, "H112": 0.55, "Sn115": 1.8, "C116": -0.34}, "gap_eV": {"r²SCAN+rVV10": 1.63, "HSE06-D3(BJ)": 2.73}, "dipole_e_Å": 0.33, "other_bonds_since_the_reactants": "Zn98–O106, Zn100–O106, Zn102–C116 and O105–Sn115 formed, and Zn91–O105, Zn92–O106, Zn94–O105, Zn96–O108 and Zn102–O106 parted"}, {"state": "intermediate 2", "is": "a minimum", "energy_eV": -0.8, "lengths_Å": {"H112–C116": 5.44, "Sn115–O106": 3.57, "O106–H112": 0.96, "Sn115–C116": 4.0}, "other_bonds_since_the_reactants": "Zn100–O106, Zn102–C116 and O105–Sn115 formed, and Zn91–O105, Zn92–O106, Zn94–O105, Zn96–O108 and Zn102–O106 parted"}, {"state": "saddle 2", "is": "a saddle", "energy_eV": -0.7, "lengths_Å": {"H112–C116": 4.72, "Sn115–O106": 2.55, "O106–H112": 0.96, "Sn115–C116": 4.32}, "angles_deg": {"O106–H112–C116": 88, "Sn115–C116–H112": 37, "H112–O106–Sn115": 103, "C116–Sn115–O106": 84}, "imaginary_wavenumber_per_cm": 64, "stiff_vibrations_per_cm": [1445, 1451, 2988, 3055, 3076, 3805], "bonded_neighbours_Å": {"O106": "H112 0.96, Zn94 1.96, Sn115 2.55", "H112": "O106 0.96", "Sn115": "O105 2.07, O106 2.55, C120 2.15, C128 2.16, C124 2.18", "C116": "H117 1.09, H118 1.10, H119 1.10, Zn102 1.99"}, "bader_charges_e": {"O106": -1.23, "H112": 0.53, "Sn115": 1.88, "C116": -0.34}, "gap_eV": {"r²SCAN+rVV10": 1.52, "HSE06-D3(BJ)": 2.53}, "dipole_e_Å": -0.14, "other_bonds_since_the_reactants": "Zn102–C116 and O105–Sn115 formed, and Zn91–O105, Zn92–O106, Zn94–O105, Zn96–O108 and Zn102–O106 parted"}, {"state": "intermediate 3", "is": "a minimum", "energy_eV": -0.93, "lengths_Å": {"H112–C116": 2.46, "Sn115–O106": 2.25, "O106–H112": 0.97, "Sn115–C116": 4.31}, "stiff_vibrations_per_cm": [1442, 1456, 2968, 3031, 3067, 3736], "bonded_neighbours_Å": {"O106": "H112 0.97, Zn94 1.94, Sn115 2.25", "H112": "O106 0.97", "Sn115": "O105 2.12, O106 2.25, C120 2.16, C128 2.17, C124 2.19", "C116": "H118 1.09, H117 1.10, H119 1.10, Zn102 2.00"}, "bader_charges_e": {"O106": -1.25, "H112": 0.56, "Sn115": 1.93, "C116": -0.35}, "gap_eV": {"r²SCAN+rVV10": 1.51, "HSE06-D3(BJ)": 2.53}, "dipole_e_Å": -0.42, "other_bonds_since_the_reactants": "Zn102–C116 and O105–Sn115 formed, and Zn91–O105, Zn92–O106, Zn94–O105, Zn96–O108 and Zn102–O106 parted"}, {"state": "intermediate 4", "is": "a minimum", "energy_eV": -0.61, "lengths_Å": {"H112–C116": 1.94, "Sn115–O106": 2.02, "O106–H112": 0.98, "Sn115–C116": 4.2}, "other_bonds_since_the_reactants": "Zn102–C116 formed, and Zn102–O106 parted"}, {"state": "saddle 3", "is": "a saddle", "energy_eV": -0.33, "lengths_Å": {"H112–C116": 1.45, "Sn115–O106": 2.0, "O106–H112": 1.21, "Sn115–C116": 3.92}, "angles_deg": {"O106–H112–C116": 172, "Sn115–C116–H112": 31, "H112–O106–Sn115": 119, "C116–Sn115–O106": 38}, "imaginary_wavenumber_per_cm": 1065, "stiff_vibrations_per_cm": [1372, 1452, 1554, 2982, 3048, 3061], "bonded_neighbours_Å": {"O106": "H112 1.21, Sn115 2.00, Zn94 2.20, Zn92 2.21", "H112": "O106 1.21", "Sn115": "O106 2.00, C128 2.15, C120 2.15, C124 2.15", "C116": "H117 1.10, H118 1.10, H119 1.10, Zn102 2.20"}, "bader_charges_e": {"O106": -1.27, "H112": 0.47, "Sn115": 1.78, "C116": -0.41}, "gap_eV": {"r²SCAN+rVV10": 1.63, "HSE06-D3(BJ)": 2.94}, "dipole_e_Å": 0.37, "other_bonds_since_the_reactants": "Zn102–C116 formed, and Zn102–O106 parted"}, {"state": "the path's end", "is": "a minimum", "energy_eV": -1.26, "lengths_Å": {"H112–C116": 1.09, "Sn115–O106": 1.98, "O106–H112": 2.67, "Sn115–C116": 4.3}, "bonded_neighbours_Å": {"O106": "Sn115 1.98, Zn94 2.15, Zn92 2.15, Zn102 2.20", "H112": "C116 1.09", "Sn115": "O106 1.98, C124 2.15, C128 2.16, C120 2.16", "C116": "H117 1.09, H119 1.09, H112 1.09, H118 1.09"}, "bader_charges_e": {"O106": -1.29, "H112": 0.02, "Sn115": 1.8, "C116": -0.03}, "gap_eV": {"r²SCAN+rVV10": 1.61, "HSE06-D3(BJ)": 2.91}, "dipole_e_Å": 0.29}, {"state": "the surface after the step", "is": "a minimum", "lengths_Å": {"Sn115–O106": 1.98}, "bonded_neighbours_Å": {"O106": "Sn115 1.98, Zn94 2.14, Zn92 2.15, Zn102 2.18", "Sn115": "O106 1.98, C124 2.15, C128 2.16, C120 2.16"}, "bader_charges_e": {"O106": -1.29, "Sn115": 1.8}, "gap_eV": {"r²SCAN+rVV10": 1.59, "HSE06-D3(BJ)": 2.89}, "band_edges_from_the_vacuum_eV": {"r²SCAN+rVV10": {"highest_filled": -4.33, "lowest_empty": -2.74}, "HSE06-D3(BJ)": {"highest_filled": -5.12, "lowest_empty": -2.23}}, "dipole_e_Å": 0.29}, {"state": "the leaving gas", "is": "a molecule of CH₄", "lengths_Å": {"H112–C116": 1.09}, "bonded_neighbours_Å": {"H112": "C116 1.09", "C116": "H117 1.09, H119 1.09, H118 1.09, H112 1.09"}, "bader_charges_e": {"H112": -0.01, "C116": 0.02}, "homo_lumo_gap_eV": {"r²SCAN+rVV10": 9.74, "HSE06-D3(BJ)": 10.18}}]}, "structures": {"about": "Positions in Å of the reacting groups and the atoms that hold them, with the vacuum along +z. The slab is periodic in its plane, so two bonded atoms may be printed a cell apart. The minima and saddles are r²SCAN+rVV10's.", "the path's start": "Zn92 0.79 8.20 15.38; Zn94 0.89 4.65 15.67; Zn98 3.61 6.32 15.56; Zn100 3.66 3.28 15.54; Zn102 -1.93 6.41 14.98; O105 -0.53 3.62 16.90; O106 2.67 4.78 16.76; H112 2.68 4.75 17.72; Sn115 -1.71 4.68 19.26; C116 -1.90 6.24 17.77; H117 -2.07 7.23 18.22; H118 -2.76 5.99 17.14; H119 -0.97 6.26 17.19; C120 -2.71 5.52 21.00; H121 -2.71 4.81 21.83; H122 -3.75 5.76 20.77; H123 -2.22 6.43 21.33; C124 -2.84 2.91 18.77; H125 -2.18 2.05 18.62; H126 -3.56 2.68 19.57; H127 -3.39 3.08 17.84; C128 0.32 4.36 19.89; H129 0.35 3.69 20.75; H130 0.89 3.91 19.07; H131 0.77 5.31 20.17", "saddle 1": "Zn92 0.76 8.24 15.37; Zn94 1.08 4.81 15.38; Zn98 3.67 6.38 15.54; Zn100 3.66 3.28 15.53; Zn102 -1.90 6.31 15.43; O105 -1.79 3.28 17.30; O106 2.67 4.83 16.66; H112 2.53 4.80 17.61; Sn115 -0.76 4.77 18.46; C116 -2.48 6.26 17.64; H117 -2.40 6.66 18.66; H118 -3.44 5.75 17.57; H119 -2.59 7.22 17.09; C120 0.56 6.53 18.44; H121 1.42 6.38 19.11; H122 -0.02 7.38 18.79; H123 0.94 6.74 17.44; C124 -1.82 4.65 20.33; H125 -1.44 3.82 20.93; H126 -1.71 5.58 20.90; H127 -2.88 4.49 20.13; C128 0.79 3.21 18.68; H129 0.33 2.32 19.12; H130 1.26 2.92 17.74; H131 1.56 3.57 19.36", "saddle 2": "Zn92 0.75 8.20 15.36; Zn94 0.93 4.75 15.46; Zn98 3.71 6.48 15.34; Zn100 3.60 3.23 15.50; Zn102 -1.95 6.42 15.65; O105 -0.77 3.07 17.12; O106 1.98 4.41 17.08; H112 2.28 5.22 17.51; Sn115 0.40 3.39 18.80; C116 -2.24 6.60 17.61; H117 -1.51 7.25 18.10; H118 -2.20 5.63 18.11; H119 -3.23 7.02 17.80; C120 0.58 5.42 19.48; H121 1.60 5.58 19.84; H122 -0.13 5.60 20.29; H123 0.37 6.10 18.66; C124 -1.08 2.49 20.13; H125 -0.70 2.44 21.15; H126 -1.99 3.08 20.12; H127 -1.32 1.48 19.79; C128 2.03 1.98 18.74; H129 1.82 1.11 19.37; H130 2.17 1.66 17.71; H131 2.95 2.46 19.07", "saddle 3": "Zn92 0.73 8.00 15.55; Zn94 0.73 4.83 15.54; Zn98 3.75 6.42 15.26; Zn100 3.72 3.15 15.30; Zn102 -2.03 6.42 15.40; O105 -0.31 3.19 16.73; O106 0.28 6.41 17.00; H112 -0.92 6.42 17.17; Sn115 1.48 6.39 18.60; C116 -2.31 6.41 17.58; H117 -1.91 6.66 18.57; H118 -2.78 5.42 17.68; H119 -3.11 7.14 17.41; C120 2.64 8.19 18.44; H121 3.06 8.47 19.40; H122 1.99 8.99 18.07; H123 3.45 8.04 17.73; C124 0.24 6.34 20.36; H125 -0.34 7.25 20.44; H126 -0.45 5.49 20.30; H127 0.87 6.23 21.24; C128 2.64 4.59 18.39; H129 2.00 3.80 18.00; H130 3.47 4.76 17.70; H131 3.05 4.28 19.36", "the path's end": "Zn92 0.70 7.99 15.48; Zn94 0.70 4.84 15.49; Zn98 3.75 6.42 15.27; Zn100 3.70 3.20 15.31; Zn102 -1.85 6.42 15.34; O105 -0.37 3.09 16.73; O106 -0.12 6.42 16.70; H112 -2.04 4.97 17.85; Sn115 0.90 6.47 18.40; C116 -3.05 4.80 18.22; H117 -3.04 4.71 19.31; H118 -3.45 3.88 17.78; H119 -3.69 5.64 17.94; C120 2.22 8.18 18.34; H121 2.62 8.38 19.34; H122 1.70 9.07 17.98; H123 3.06 7.96 17.67; C124 -0.49 6.57 20.04; H125 -1.35 7.17 19.74; H126 -0.83 5.57 20.31; H127 -0.02 7.03 20.91; C128 2.17 4.72 18.43; H129 1.62 3.84 18.08; H130 3.02 4.89 17.77; H131 2.55 4.54 19.44"}, "run_times": ["search for the step's paths with the learned potential PET-MAD and D3(BJ) (131 atoms): 12,441 s on 16 vCPUs (AMD EPYC).", "first guesses at the step's saddles with the learned potential PET-MAD and D3(BJ) (131 atoms): 694 s on 16 vCPUs (AMD EPYC).", "searches for saddles and their ends with a learned potential, and not DFT, 3 runs (131 atoms): 30 to 428 s each on one shared H100.", "turning groups about their bonds, with no energies: 3 s on 4 vCPUs (AMD EPYC).", "relaxations with a learned potential, and not DFT, 2 runs (126 to 131 atoms): 23 to 54 s each on one shared H100.", "checks of the proposed structures with the learned potential PET-MAD and D3(BJ), 2 runs (131 atoms): 58 to 242 s each on 8 vCPUs (AMD EPYC).", "r²SCAN+rVV10 relaxation in our DFT code, with the learned potential PET-MAD choosing the steps, 10 runs (114 to 131 atoms): 48 to 251 s each on 16 vCPUs (AMD EPYC, Intel Xeon).", "r²SCAN+rVV10 single point in our DFT code, with a search for lower electronic states, 19 runs (114 to 131 atoms): 44 to 233 s each on 16 vCPUs (AMD EPYC, Intel Xeon, Intel Xeon 6975P-C).", "r²SCAN+rVV10 relaxation of a molecule in our DFT code, with the learned potential PET-MAD choosing the steps, 3 runs (5 to 17 atoms): 15 to 41 s each on 8 vCPUs (AMD EPYC, Intel Xeon).", "r²SCAN+rVV10 single point of a molecule in our DFT code, with a search for lower electronic states, 3 runs (5 to 17 atoms): 17 to 26 s each on 8 vCPUs (AMD EPYC).", "r²SCAN+rVV10 search for saddles and their ends in our DFT code, with the learned potential PET-MAD choosing the steps (131 atoms): 6,189 s on 16 vCPUs (Intel Xeon).", "search for the lowest product with the learned potential PET-MAD and D3(BJ) (131 atoms): 693 s on 16 vCPUs (AMD EPYC).", "rev-vdW-DF2 single point in our DFT code, with a search for lower electronic states, 2 runs (114 to 126 atoms): 60 to 193 s each on 16 vCPUs (AMD EPYC, Intel Xeon).", "RPBE single point in our DFT code, with a search for lower electronic states, 2 runs (114 to 126 atoms): 35 to 37 s each on 16 vCPUs (AMD EPYC).", "HSE06-D3(BJ) single point in our DFT code, with a search for lower electronic states (126 atoms): 20 s on one H100.", "ωB97M-V single point in our DFT code, with a search for lower electronic states (126 atoms): 25 s on one H100.", "rev-vdW-DF2 single point of a molecule in our DFT code, with a search for lower electronic states, 2 runs (5 to 17 atoms): 11 to 75 s each on 8 vCPUs (AMD EPYC, Intel Xeon).", "RPBE single point of a molecule in our DFT code, with a search for lower electronic states, 2 runs (5 to 17 atoms): 7 to 31 s each on 8 vCPUs (AMD EPYC, Intel Xeon).", "HSE06-D3(BJ) single point of a molecule in our DFT code, with a search for lower electronic states, 2 runs (5 to 17 atoms): 12 to 87 s each on 8 vCPUs (AMD EPYC, Intel Xeon).", "ωB97M-V single point of a molecule in our DFT code, with a search for lower electronic states, 2 runs (5 to 17 atoms): 30 to 442 s each on 8 vCPUs (AMD EPYC, Intel Xeon).", "HSE06-D3(BJ) single point in our DFT code, with a search for lower electronic states (114 atoms): 17 s on one H200.", "ωB97M-V single point in our DFT code, with a search for lower electronic states (114 atoms): 24 s on one H200.", "rev-vdW-DF2 single points on 8 structures in our DFT code, with a search for lower electronic states (131 atoms): 398 s on 16 vCPUs (AMD EPYC).", "RPBE single points on 8 structures in our DFT code, with a search for lower electronic states (131 atoms): 333 s on 16 vCPUs (AMD EPYC).", "HSE06-D3(BJ) single points on 8 structures in our DFT code, with a search for lower electronic states (131 atoms): 120 s on one H100.", "ωB97M-V single points on 8 structures in our DFT code, with a search for lower electronic states (131 atoms): 208 s on one H100.", "r²SCAN+rVV10 force constants by finite differences in our DFT code, 9 runs (114 to 131 atoms): 273 to 2,393 s each on 16 vCPUs (AMD EPYC, AMD EPYC 9755, Intel Xeon).", "r²SCAN+rVV10 force constants by finite differences in our DFT code, 2 runs (5 to 17 atoms): 54 to 366 s each on 8 vCPUs (AMD EPYC, Intel Xeon)."]}